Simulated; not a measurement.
{"series": "Ions by the loss of Et from AlEt₃₋ₙClₙ, in the gas", "what_changes": "the number of Et ligands that Cl replaces, n", "about": "These values are gathered from the members' own records, and the series may have further members that aren't given here. A pair of members is compared in the methods that have both. The methods disagree on it if two put it in opposite orders, each by more than any stated margin, and it's otherwise too close to tell if one is within that margin. Signs are counted likewise. A percentage is null where the mean size is within the margin. Agreement between methods doesn't show that they're right.", "quantities": [{"quantity": "the threshold at 0 K of dissociative attachment, with the electron on what is lost, in eV", "methods_and_checks": ["A threshold is the least energy that an electron has to bring for the parts at rest, with no barrier or resonance calculated, and a negative one means that the step gives out energy. Single points in PySCF, in a triple-zeta basis with diffuse functions (quadruple zeta for CCSD(T)), on ωB97X-D3(BJ) structures, with a shared spin–orbit shift and, unless the value is vertical, zero-point energy. A member may never have been made. Each ion has the lowest form that any start reached. Other isomers weren't searched for, and may lie lower. Thresholds of attachment aren't checked against measurements."], "members": [{"member": "e⁻ + AlEt3 → AlEt2 + C2H5⁻", "ωB97M-V": 3.6, "PBE0-D3(BJ)": 3.47, "r²SCAN-D4": 3.4, "B2GP-PLYP-D3(BJ)": 3.54, "CCSD(T)": 3.51}, {"member": "e⁻ + AlEt2Cl → AlEtCl + C2H5⁻", "ωB97M-V": 3.59, "PBE0-D3(BJ)": 3.48, "r²SCAN-D4": 3.39, "B2GP-PLYP-D3(BJ)": 3.53, "CCSD(T)": 3.51}, {"member": "e⁻ + AlEtCl2 → AlCl2 + C2H5⁻", "ωB97M-V": 3.66, "PBE0-D3(BJ)": 3.56, "r²SCAN-D4": 3.46, "B2GP-PLYP-D3(BJ)": 3.61, "CCSD(T)": 3.58}], "agreement": {"margin": 0.05, "all methods": {"on_each_member's_sign": {"agree": 3, "disagree": 0}, "on_each_pair's_order": {"agree": 2, "disagree": 0, "too_close_to_tell": 1}}, "PBE0-D3(BJ) against ωB97M-V": {"on_each_member's_sign": {"agree": 3, "disagree": 0}, "on_each_pair's_order": {"agree": 2, "disagree": 0, "too_close_to_tell": 1}, "mean_difference": -0.113, "mean_absolute_difference_as_percent_of_the_mean_size": 3.1, "mean_absolute_difference_in_changes_between_members_as_percent_of_their_mean_size": null}, "r²SCAN-D4 against ωB97M-V": {"on_each_member's_sign": {"agree": 3, "disagree": 0}, "on_each_pair's_order": {"agree": 2, "disagree": 0, "too_close_to_tell": 1}, "mean_difference": -0.2, "mean_absolute_difference_as_percent_of_the_mean_size": 5.5, "mean_absolute_difference_in_changes_between_members_as_percent_of_their_mean_size": null}, "B2GP-PLYP-D3(BJ) against ωB97M-V": {"on_each_member's_sign": {"agree": 3, "disagree": 0}, "on_each_pair's_order": {"agree": 2, "disagree": 0, "too_close_to_tell": 1}, "mean_difference": -0.0567, "mean_absolute_difference_as_percent_of_the_mean_size": 1.6, "mean_absolute_difference_in_changes_between_members_as_percent_of_their_mean_size": null}, "CCSD(T) against ωB97M-V": {"on_each_member's_sign": {"agree": 3, "disagree": 0}, "on_each_pair's_order": {"agree": 2, "disagree": 0, "too_close_to_tell": 1}, "mean_difference": -0.0833, "mean_absolute_difference_as_percent_of_the_mean_size": 2.3, "mean_absolute_difference_in_changes_between_members_as_percent_of_their_mean_size": null}}}, {"quantity": "the threshold at 0 K of dissociative ionisation, in eV", "methods_and_checks": ["A threshold is the least energy that an electron has to bring for the parts at rest, with no barrier or resonance calculated, and a negative one means that the step gives out energy. Single points in PySCF, in a triple-zeta basis with diffuse functions (quadruple zeta for CCSD(T)), on ωB97X-D3(BJ) structures, with a shared spin–orbit shift and, unless the value is vertical, zero-point energy. A member may never have been made. Each ion has the lowest form that any start reached. Other isomers weren't searched for, and may lie lower. The check that follows covers only the members that are marked as within it. On 16 measured thresholds of dissociative ionisation (of halomethanes, three hydrides and three carbonyls), ωB97M-V is off by a mean of 0.25 eV (2.1%), which passes the limit of 3% that was set beforehand, as do its trends."], "members": [{"member": "e⁻ + AlEt3 → AlEt2⁺ + C2H5 + 2 e⁻", "ωB97M-V": 9.26, "PBE0-D3(BJ)": 9.16, "r²SCAN-D4": 9.11, "B2GP-PLYP-D3(BJ)": 9.18, "CCSD(T)": 9.36}, {"member": "e⁻ + AlEt2Cl → AlEtCl⁺ + C2H5 + 2 e⁻", "ωB97M-V": 10.07, "PBE0-D3(BJ)": 10.0, "r²SCAN-D4": 9.92, "B2GP-PLYP-D3(BJ)": 10.0, "CCSD(T)": 10.15}, {"member": "e⁻ + AlEtCl2 → AlCl2⁺ + C2H5 + 2 e⁻", "ωB97M-V": 11.15, "PBE0-D3(BJ)": 11.11, "r²SCAN-D4": 10.98, "B2GP-PLYP-D3(BJ)": 11.09, "CCSD(T)": 11.18}], "agreement": {"margin": 0.05, "all methods": {"on_each_member's_sign": {"agree": 3, "disagree": 0}, "on_each_pair's_order": {"agree": 3, "disagree": 0}}, "PBE0-D3(BJ) against ωB97M-V": {"on_each_member's_sign": {"agree": 3, "disagree": 0}, "on_each_pair's_order": {"agree": 3, "disagree": 0}, "mean_difference": -0.07, "mean_absolute_difference_as_percent_of_the_mean_size": 0.7, "mean_absolute_difference_in_changes_between_members_as_percent_of_their_mean_size": 3.2}, "r²SCAN-D4 against ωB97M-V": {"on_each_member's_sign": {"agree": 3, "disagree": 0}, "on_each_pair's_order": {"agree": 3, "disagree": 0}, "mean_difference": -0.157, "mean_absolute_difference_as_percent_of_the_mean_size": 1.5, "mean_absolute_difference_in_changes_between_members_as_percent_of_their_mean_size": 1.1}, "B2GP-PLYP-D3(BJ) against ωB97M-V": {"on_each_member's_sign": {"agree": 3, "disagree": 0}, "on_each_pair's_order": {"agree": 3, "disagree": 0}, "mean_difference": -0.07, "mean_absolute_difference_as_percent_of_the_mean_size": 0.7, "mean_absolute_difference_in_changes_between_members_as_percent_of_their_mean_size": 1.1}, "CCSD(T) against ωB97M-V": {"on_each_member's_sign": {"agree": 3, "disagree": 0}, "on_each_pair's_order": {"agree": 3, "disagree": 0}, "mean_difference": 0.07, "mean_absolute_difference_as_percent_of_the_mean_size": 0.7, "mean_absolute_difference_in_changes_between_members_as_percent_of_their_mean_size": 3.7}}}, {"quantity": "the threshold at 0 K of dissociative attachment, with the electron on what remains, in eV", "methods_and_checks": ["A threshold is the least energy that an electron has to bring for the parts at rest, with no barrier or resonance calculated, and a negative one means that the step gives out energy. Single points in PySCF, in a triple-zeta basis with diffuse functions (quadruple zeta for CCSD(T)), on ωB97X-D3(BJ) structures, with a shared spin–orbit shift and, unless the value is vertical, zero-point energy. A member may never have been made. Each ion has the lowest form that any start reached. Other isomers weren't searched for, and may lie lower. Thresholds of attachment aren't checked against measurements."], "members": [{"member": "e⁻ + AlEt3 → AlEt2⁻ + C2H5", "ωB97M-V": 2.32, "PBE0-D3(BJ)": 2.21, "r²SCAN-D4": 2.12, "B2GP-PLYP-D3(BJ)": 2.3, "CCSD(T)": 2.21}, {"member": "e⁻ + AlEt2Cl → AlEtCl⁻ + C2H5", "ωB97M-V": 1.73, "PBE0-D3(BJ)": 1.66, "r²SCAN-D4": 1.61, "B2GP-PLYP-D3(BJ)": 1.73, "CCSD(T)": 1.67}, {"member": "e⁻ + AlEtCl2 → AlCl2⁻ + C2H5", "ωB97M-V": 0.99, "PBE0-D3(BJ)": 0.95, "r²SCAN-D4": 0.94, "B2GP-PLYP-D3(BJ)": 1.03, "CCSD(T)": 1.01}], "agreement": {"margin": 0.05, "all methods": {"on_each_member's_sign": {"agree": 3, "disagree": 0}, "on_each_pair's_order": {"agree": 3, "disagree": 0}}, "PBE0-D3(BJ) against ωB97M-V": {"on_each_member's_sign": {"agree": 3, "disagree": 0}, "on_each_pair's_order": {"agree": 3, "disagree": 0}, "mean_difference": -0.0733, "mean_absolute_difference_as_percent_of_the_mean_size": 4.4, "mean_absolute_difference_in_changes_between_members_as_percent_of_their_mean_size": 5.3}, "r²SCAN-D4 against ωB97M-V": {"on_each_member's_sign": {"agree": 3, "disagree": 0}, "on_each_pair's_order": {"agree": 3, "disagree": 0}, "mean_difference": -0.123, "mean_absolute_difference_as_percent_of_the_mean_size": 7.3, "mean_absolute_difference_in_changes_between_members_as_percent_of_their_mean_size": 11.3}, "B2GP-PLYP-D3(BJ) against ωB97M-V": {"on_each_member's_sign": {"agree": 3, "disagree": 0}, "on_each_pair's_order": {"agree": 3, "disagree": 0}, "mean_difference": 0.00667, "mean_absolute_difference_as_percent_of_the_mean_size": 1.2, "mean_absolute_difference_in_changes_between_members_as_percent_of_their_mean_size": 4.5}, "CCSD(T) against ωB97M-V": {"on_each_member's_sign": {"agree": 3, "disagree": 0}, "on_each_pair's_order": {"agree": 3, "disagree": 0}, "mean_difference": -0.05, "mean_absolute_difference_as_percent_of_the_mean_size": 3.8, "mean_absolute_difference_in_changes_between_members_as_percent_of_their_mean_size": 9.8}}}]}